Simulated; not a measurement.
{"formula": "Na3Si17", "space_group": "Fd-3m", "property": "sound speeds, the Debye temperature, and rough estimates of the thermal conductivity", "method": {"name": "Christoffel's equation for sound, starting from the crystal as relaxed in RPBE", "program": "dft", "in_general": "The elastic constants, from strained cells in the ground state's own method, give the speeds and the Debye temperature. Cahill's model gives the conductivity of a glass, and Slack's formula a rough one for the crystal, with no scattering calculated and the anharmonicity guessed from Poisson's ratio. In our test on 51 measured crystals, with r²SCAN's elastic constants, Slack's was typically off by a factor of 2.6, either way. The ground state's own program gives the stresses. Our own scripts fit the elastic constants to them, and apply the published formulas."}, "caution": "Some of these results are doubtful; see the notes after them.", "structure": {"origin_choice": 2, "cell": {"a": 14.874}, "sites": [["Na", "8a", 0.125, 0.125, 0.125], ["Na", "16d", 0.5, 0.5, 0.5], ["Si", "8b", 0.375, 0.375, 0.375], ["Si", "32e", 0.2821, 0.2821, 0.2821], ["Si", "96g", 0.0674, 0.0674, 0.8711]], "relaxed_in": "RPBE", "starting_structure": "a measured one from the Crystallography Open Database"}, "values": {"longitudinal_sound_speed_of_a_polycrystal_in_km/s": null, "shear_sound_speed_of_a_polycrystal_in_km/s": null, "Debye_mean_of_the_sound_speeds_in_km/s": null, "highest_sound_speed_in_any_direction_in_km/s": null, "lowest_sound_speed_in_any_direction_in_km/s": null, "acoustic_impedance_of_a_polycrystal_in_MRayl": null, "Debye_temperature_from_the_elastic_constants_in_K": null, "least_lattice_thermal_conductivity_at_300_K_by_Cahill's_model_in_W/(m_K)": null, "lattice_thermal_conductivity_at_300_K_by_Slack's_formula_in_W/(m_K)": null}, "notes_on_the_results": {"notes": ["Sound, from the elastic constants by the DFT code's RPBE: there are no speeds to give.", "Stiffness: a strain of about 2% moves atoms by up to 0.51 Å, too far for the stresses to be taken as linear in it, so there are no reliable elastic constants. The crystal is very soft along that motion, or unstable. Atoms of the site Na1 move furthest, one of them roughly along b, under the strain ε₂ = +2%, ε₅ = −3%.", "A linear fit to the stresses all the same gives, in GPa, C₁₁ = 127, C₁₂ = 41.3, C₄₄ = 43.4 (atoms relaxed under strains of about 2%). Hill's mean of those gives a bulk modulus of 69.9 GPa and a shear modulus of 43.2 GPa. These numbers may be far off, and don't count as results."]}, "run_times": {"this_calculation": ["RPBE relaxation in a fixed cell for the elastic constants, 2 runs (40 atoms, 7×7×7 k-mesh): 1.8 min (7 steps) and 4.0 min (16 steps) on 16 vCPUs (AMD EPYC)."]}}